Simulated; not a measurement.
{"formula": "TmCd", "space_group": "Pm-3m", "property": "relaxed structure and ground state", "method": {"name": "vdW-DF3-opt2", "program": "VASP 6.6.1", "in_general": "The crystal is relaxed with density functional theory in VASP, a plane-wave PAW code, using vdW-DF3-opt2, a nonlocal van der Waals functional, with spin. DFT starts from a learned potential's guess (PET-MAD or PET-OMat) where that lies near the starting structure, and from the starting structure too where the guess goes far. A few collinear magnetic orders are tried wherever a moment survives, and the relaxation keeps the starting symmetry unless such an order lowers it. All this is at 0 K, for perfectly ordered crystals, without zero-point energy, spin–orbit coupling or a Hubbard U. VASP gives the energies, forces and stresses, and our own optimiser moves the atoms and the cell, with the stress corrected for the finite cutoff.", "caveats": ["Holding 4f in the core can leave false steps in formation energy against La and Lu, which keep it in the valence. We haven't measured them in vdW-DF3-opt2. A frozen 4f shell overstates the lanthanides' contraction. In our r²SCAN tests against measured cells, insulators' volumes were typically 2% too large with Pr or Nd and 1 to 2% too small with Dy to Tm, against 0.5% too large with Y, La or Lu.", "Our PAW files hold the 4f electrons of Tm in the core, as those of a trivalent ion, so its 4f moments and levels are left out unless a method treats that shell by name."]}, "notes": ["Tm is calculated as trivalent, with its 4f electrons held in the core, so their moment and levels are left out.", "Holding 4f in the core can leave false steps in formation energy against La and Lu, which keep it in the valence. We haven't measured them in vdW-DF3-opt2. A frozen 4f shell overstates the lanthanides' contraction. In our r²SCAN tests against measured cells, insulators' volumes were typically 2% too large with Pr or Nd and 1 to 2% too small with Dy to Tm, against 0.5% too large with Y, La or Lu."], "values": {"volume_Å3_per_atom": 24.32, "density_g_per_cm3": 9.61, "formation_energy_eV_per_atom": -0.335, "band_gap_eV": 0.0, "magnetic_order_without_4f_moments": "none"}, "structure": {"cell": {"a": 3.65}, "sites": [["Tm", "1a", 0, 0, 0], ["Cd", "1b", 0.5, 0.5, 0.5]], "relaxed_in": "vdW-DF3-opt2", "starting_structure": "a measured one from the Crystallography Open Database", "before_relaxation": {"space_group": "Pm-3m", "cell": {"a": 3.645}, "sites": [["Tm", "1a", 0, 0, 0], ["Cd", "1b", 0.5, 0.5, 0.5]]}}, "measured": ["Measured at an unlisted temperature: a = 3.645 Å (Dopovidi Akademii Nauk Ukrains'koi RSR, page 1025, 1966; COD 1524774). The relaxed volume is 0.4% larger."], "notes_on_the_results": {"notes": ["Relaxed TmCd: space group Pm-3m, 2 atoms in the primitive cell, 24.32 Å³ per atom, 9.61 g/cm³", "Neighbours: Tm has 8 Cd at 3.16 Å and 6 Tm at 3.65 Å. Cd has 8 Tm at 3.16 Å and 6 Cd at 3.65 Å.", "Formation energy: −0.335 eV per atom, from hcp Tm (space group P6_3/mmc) and hcp Cd (space group P6_3/mmc).", "Magnetism: no moments. No lower state came from starting with parallel spins. Tm's 4f moment is left out, since its 4f electrons are held in the core.", "Band gap (vdW-DF3-opt2): none, so it is a metal. The density of states at the Fermi level, averaged over about 0.1 eV, is 0.94 per eV per atom."]}, "run_times": {"this_calculation": ["The learned potential PET-OMat, first guess at the structure, which DFT may not use (2 atoms): 10 s on 4 vCPUs (Intel Xeon).", "VASP, vdW-DF3-opt2 single point, 3 runs (2 atoms, light settings): from 9 s (5×5×5 k-mesh, spin-polarised) to 15 s (864 k-points, spin-polarised) on 16 vCPUs (Intel Xeon), summing to 35 s.", "The learned potential PET-OMat, finite-difference Hessian to precondition DFT's relaxation, 2 runs (2 atoms): 9 to 10 s each on 4 vCPUs (Intel Xeon).", "VASP, vdW-DF3-opt2 relaxation, 2 runs (2 atoms, 3 steps): 27 s (11×11×11 k-mesh) and 46 s (2,916 k-points) on 16 vCPUs (Intel Xeon).", "VASP, vdW-DF3-opt2 single point with band energies (2 atoms, 11×11×11 k-mesh, bands at 91 k-points): 19 s on 16 vCPUs (AMD EPYC).", "Together these used 36 vCPU-minutes."]}}